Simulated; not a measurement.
{"material": "amorphous Al₃₆B₂₅Si₂₂Ge₁₇ oxide", "nominal_atomic_percent": {"Al": 13.36, "B": 9.28, "Ge": 6.31, "O": 62.89, "Si": 8.16}, "how_its_cells_were_made": "The learned potential PET-MAD-S 1.6 cooled 6 melts of about 98 atoms (starting temperature 3800 to 4400 K) at 100 to 120 K/ps, with its pressure corrected to DFT's, to 45% of their starting temperature, and then to 300 K in a few ps. VASP, in r²SCAN+rVV10 without spin, then relaxed each glass's atoms and volume at 0 K. Springs kept the hot anions from pairing. So fast a quench leaves more disorder than a real glass has, and the composition may really crystallise or unmix.", "caution": "Some of these results are doubtful; see the notes after them.", "cells": 6, "density": {"method": "The volume that VASP's r²SCAN+rVV10 gave after the learned potential's quench.", "known_error": "It was 4% from the measured density (root mean square) in 45 oxide glasses and dense films.", "g_per_cm3": 2.7}, "thermal_conductivity": {"method": "Calculated by the harmonic theory of Allen and Feldman, in r²SCAN+rVV10 without spin, by our plane-wave PAW DFT code. That relaxed each cell's atoms again at its volume, to 0.003 eV/Å, and found its force constants by perturbation theory, at 500 eV and Γ. They were interpolated to 4×4×4 wavevectors, with the long-ranged forces of the Born charges. A mode's diffusivity sums its couplings to the others by the heat flux, and we gave that sum's delta function a Gaussian's standard deviation of 1.5 to 1.6 meV, which is four spacings of the lower half of the modes. The modes have Bose–Einstein statistics, and the structure is frozen at every temperature. Anharmonicity, the long free paths of sound waves, any electrons' heat and a film's interfaces are left out.", "known_error": "It usually reads low, and it failed its check on films. For about 55 bulk oxide glasses at room temperature, it gave a median 0.8 of the measured value, and 0.65 to 1.1 for eight in ten. About a quarter of those were measured as diffusivities, which we multiplied by our own heat capacities. For 19 oxide and nitride films the median was 0.8 too, but that range was 0.5 to 1.6, and it predicted the changes between one laboratory's films no better than assuming none. In–Zn and In–Ga–Zn oxides read 0.45 to 0.75, and no oxide of Hf or Zr could be checked. Other temperatures are nearly unchecked, and the cold values can be much lower still, as Si₃N₄'s was at 100 K.", "numerical_tests": "In tests on three to fourteen oxide cells each, other k-points, a higher cutoff or HSE06 moved the value at 300 K by under 2%. Twice the atoms moved Al₂O₃'s by 2%, and SiO₂'s by −1 ± 8%. VASP's force constants, with our own sum, agreed within 3% in two cells.", "at_300_k_w_per_m_k": 0.724, "its_standard_error_over_the_cells": 0.02, "by_cell_at_300_k_w_per_m_k": {"1": 0.693, "2": 0.757, "3": 0.644, "4": 0.75, "5": 0.789, "6": 0.713}, "thermal_diffusivity_at_300_k_mm2_per_s": 0.378, "by_temperature_w_per_m_k": {"100 K": 0.375, "150 K": 0.512, "200 K": 0.606, "250 K": 0.674, "300 K": 0.724, "400 K": 0.791, "500 K": 0.832, "600 K": 0.858}}, "minimum_thermal_conductivity": {"method": "Cahill and Pohl's formula, for comparison, with the speeds of sound from Voigt's averages of VASP's r²SCAN+rVV10 elastic constants. For those a learned potential proposed how the ions follow a strain.", "known_error": "For about 75 oxides and nitrides, the value at 300 K was a median 1.0 times the measured one, and 0.7 to 1.6 for eight in ten. Such cells' Young's moduli average about a fifth under the measured ones, so the speeds are probably a tenth low.", "longitudinal_and_transverse_speeds_km_per_s": [5.28, 2.97], "at_300_k_w_per_m_k": 0.99, "at_high_temperature_w_per_m_k": 1.1}, "thermodynamics": {"method": "Our harmonic sums over the same r²SCAN+rVV10 modes of our DFT code, at constant volume.", "known_error": "They weren't checked against measurements. They leave out anharmonicity, expansion, the glass transition and the configurational entropy.", "heat_capacity_j_per_g_k": {"100 K": 0.262, "150 K": 0.404, "200 K": 0.524, "250 K": 0.624, "300 K": 0.708, "400 K": 0.833, "500 K": 0.917, "600 K": 0.974}, "vibrational_entropy_at_300_k_j_per_k_and_mole_of_atoms": 14.9, "zero_point_energy_mev_per_atom": 101.0}, "vibrations": {"method": "Our sums over the same harmonic r²SCAN+rVV10 modes and Allen–Feldman diffusivities of our DFT code, with the cells pooled. A participation ratio is 1 where all atoms share a mode's energy equally.", "known_error": "They weren't checked against measurements. In four cells of various glasses, VASP's wavenumbers agreed within about 5 cm⁻¹ (root mean square). So small a cell describes the lowest band poorly, and overstates a localised mode's participation ratio.", "columns": ["per cent of the modes", "their mean diffusivity in mm²/s", "per cent of the conductivity at 300 K", "their mean participation ratio at Γ", "per cent of the infrared intensity at Γ, by the Born charges of every cell"], "by_wavenumber_per_cm": {"0 to 100": [6.5, 0.706, 19.6, 0.38, 0.2], "100 to 200": [12.8, 0.539, 28.6, 0.43, 1.1], "200 to 300": [13.3, 0.415, 21.1, 0.42, 3.2], "300 to 400": [11.4, 0.319, 12.5, 0.4, 4.8], "400 to 500": [8.9, 0.248, 6.6, 0.36, 5.9], "500 to 600": [8.0, 0.224, 4.5, 0.31, 7.0], "600 to 700": [9.1, 0.181, 3.4, 0.25, 8.0], "700 to 800": [6.9, 0.161, 1.8, 0.21, 9.6], "800 to 900": [4.8, 0.117, 0.7, 0.12, 8.3], "900 to 1000": [4.7, 0.096, 0.4, 0.09, 8.5], "1000 to 1100": [4.4, 0.11, 0.4, 0.09, 10.1], "1100 to 1200": [3.4, 0.125, 0.2, 0.09, 8.2], "1200 to 1300": [1.6, 0.088, 0.1, 0.06, 5.9], "1300 to 1400": [1.4, 0.114, 0.0, 0.04, 6.7], "1400 to 1500": [1.8, 0.115, 0.0, 0.05, 8.0], "1500 to 1600": [0.8, 0.071, 0.0, 0.03, 3.8], "1600 to 1700": [0.1, 0.032, 0.0, 0.02, 0.4], "1900 to 2000": [0.1, 0.014, 0.0, 0.02, 0.3]}}, "dielectric_response": {"method": "Perturbation theory in r²SCAN+rVV10 by our DFT code, on a shifted 2×2×2 mesh, with the ions' part from the harmonic modes at Γ. One soft mode can dominate that part in a cell, so these are medians over every cell.", "known_error": "These weren't themselves checked against measurements. In 356 oxide cells both constants were a median 2% above those of a method in VASP, whose static constant erred by about 25% against measured oxides. That one was 1.6 to 1.8 times too high for five of nine films with much La or Zr, and only 0.4 to 0.6 of the four highest measured constants, those of Nb₂O₅, SrTa₂O₆, LaLuO₃ and a bismuth borate.", "electronic_dielectric_constant": 2.43, "static_dielectric_constant": 5.54, "mean_born_charges_e": {"Al": 2.75, "B": 2.18, "Ge": 3.19, "O": -1.64, "Si": 3.17}}, "notes_on_the_results": {"caution": ["In these cells, as last relaxed in r²SCAN+rVV10 by our DFT code, boron has only two neighbours within 2 Å at 1 of 54 sites. The learned potential's fast quench often leaves such atoms, which a real glass needn't have. In r²SCAN+rVV10, cells with them typically have a harmonic mode at 1,800 to 2,100 cm⁻¹, which cells without them lack."]}, "run_times": ["r²SCAN+rVV10 relaxation, perturbation theory with a field and Allen–Feldman sums in our DFT code, 6 runs (97 to 100 atoms): 385 to 640 s each on 16 vCPUs (AMD EPYC)."]}